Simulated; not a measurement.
{"step": "Co(tmeda)Cl2* + H* → Co(tmeda)Cl* + HCl*", "abbreviations": {"tmeda": "tetramethylethylenediamine, C6H16N2"}, "face": "CoSi(100)", "about": "Part of a network of reactions for the thermal atomic layer deposition of CoSi on itself. The slab was cut from the crystal at rev-vdW-DF2's lattice (a = 4.419 Å), and is 7.5 Å thick, with its lowest 50% of atoms held and Co and Si outermost. In rev-vdW-DF2 it had the lowest surface energy, by only 1 to 3%, of 29 endings of 6 low-index faces that aren't polar, each in its smallest cell, at chemical potentials midway between those of the film's equilibria with its two neighbouring solids. In rev-vdW-DF2's tests of this slab with Cl, CO and an adatom, a finer k-mesh than the energies' moved an energy of adsorption by up to 0.008 eV (0.5%), a wider cell (where the site was the same) by 0.005 eV (0.3%), and more held layers by 0.01 eV (0.7%), where the percentages are of those energies' mean size. The clean slab has no moment in rev-vdW-DF2, but r²SCAN+rVV10 has a magnetic state that is 20 meV an atom lower, which isn't used.", "method": "Plane-wave PAW DFT in our DFT code. rev-vdW-DF2 made the structures and vibrations, from starts that learned potentials proposed, and r²SCAN+rVV10, optB88-vdW and RPBE are single points on those structures. optB88-vdW is close kin to rev-vdW-DF2, so their agreement shows little, and RPBE has no dispersion, so it binds large fragments too weakly. A star marks what is adsorbed. Each fragment is alone in its cell on a clean face, where a film that grows is crowded and rough. Energies are electronic, with no zero-point energy unless they say so. The slab is Co64Si64, with its lowest 64 atoms held, in a cell of 1.56 nm² by 25 Å, with a dipole correction. Its k-mesh is 2×2 shifted for structures and 2×2 shifted for energies, which are extrapolated from a Gaussian smearing of 0.2 eV. Each energy had a search for lower electronic states. rev-vdW-DF2's also tested for a magnet, and the other methods have spin only where it found one. Wavenumbers are with the slab held still, so by the reduced mass the stretch of a bond to one of its atoms is too low, by up to about half where that atom is much the lighter. Reactants and products are each at their lowest found, and apart, from runs that aren't among those timed here. For a metal complex that any cycle doses, a whole silane, H2, O2, O3 and N2O, that is only among the forms in which it lands from the gas. Atoms count as bonded within 1.22 times the sum of their covalent radii plus 0.1 Å, and hollows of different stacking aren't told apart.", "search": "The learned potential PET-MAD began 36 scans and 80 guesses with the bonds half made, and refined the lowest. Another learned potential climbed from 32 copies of the lowest tops. A second search began from a low pose of Co(tmeda)Cl2* that DFT had relaxed. DFT tried 3 of the lowest paths, and a lower one may exist. Moves between sites and conformers are taken to be faster than the step. One calculator jumped between all these structures, which is the likely cause of any warning on its trajectory's energy.", "known_errors": ["Against 15 barriers of small molecules on Ru, Rh, Ir and NiAl, derived from measurements (three are those of functionals that match molecular beams, one of them RPBE), the mean absolute error was 0.41 eV (46% of the mean size) in rev-vdW-DF2, 0.50 (55%) in r²SCAN+rVV10, 0.35 (39%) in optB88-vdW and 0.16 (18%) in RPBE. On average rev-vdW-DF2 put the 7 from the gas 0.56 eV (77%) too low, the 5 splittings on the surface 0.29 eV (31%) too low and the 3 recombinations 0.28 eV (22%) too high. In rev-vdW-DF2, 29 differences between them of over 0.2 eV (0.87 on average) were 58% off, and 86% had the right sign. So rev-vdW-DF2 missed our pass mark (0.2 eV and 25%, with differences under 50% off and 85% right in sign). RPBE met it. Trends between faces are barely tested. No measured case had a halogen, a precursor or a large ligand, or was on Mo or a silicide.", "In all 26 whole reactions that were checked against tabulated enthalpies (of metal halides, carbonyls and RuO₄), all four methods put the way from the gaseous precursor to the film too far uphill, by a mean 1.6 to 1.9 eV a molecule (47% to 57% of the mean size). Their spread doesn't show this error, and how it's shared among the steps is unknown.", "A random 162 steps were searched again on PET-MAD alone, about three times as hard and from another seed. In rev-vdW-DF2 its top was over 0.1 eV lower (about 14% of a typical barrier) in 24, and that much higher in 11. Only 10 of the lower ones were converged saddles that lead to the products, and those were at most 0.5 eV lower.", "As a test of the program alone, VASP made r²SCAN+rVV10 single points on the same structures for 1099 steps of smaller fragments without spin. Its barriers differed from our DFT code's by a mean 0.004 eV (0.6% of their mean size), and by at most 0.03."], "outcome": "On the lowest proposed path DFT couldn't converge this step's saddle, so the barrier is only an estimate, which may be too high or too low. The top is no stationary point: DFT relaxed it with its reacting coordinates held where PET-MAD's path was highest, and with springs on any other bond within the adsorbate that was about to part. Its distances from the slab were held too, as a first relaxation slid away from that point or was otherwise unsound. ", "reaction_energy_eV": {"rev-vdW-DF2": 1.15, "r²SCAN+rVV10": 1.24, "optB88-vdW": 1.19, "RPBE": 0.96, "range": "0.28 eV, 25% of their mean size (0.09 eV without RPBE)", "signs": "agree"}, "in_rev-vdW-DF2": {"apart": {"Co(tmeda)Cl2*": "Co to 2 Co and 2 Si; N to 1 Co; Cl to 1 Co (×2)", "H*": "H to 1 Co and 1 Si", "Co(tmeda)Cl*": "Co to 2 Co and 2 Si; N to 1 Co; Cl to 1 Co", "HCl*": "Cl to 1 Co"}, "at_the_top": {"bonds_to_the_slab_Å": {"Co1–Si(s)": [2.22, 2.27], "Co1–Co(s)": [2.46, 2.69], "N6–Co(s)": [2.13], "Cl26–Co(s)": [2.25]}, "own_bonds_Å": {"C2–N6": 1.48, "N6–C7": 1.49, "N6–C11": 1.49, "C11–C14": 1.52, "Co1–N17": 2.15, "C14–N17": 1.48, "N17–C18": 1.48, "N17–C22": 1.49, "Co1–Cl26": 2.33, "Cl27–H28": 1.29}, "bader_charge_e": -0.34, "bader_charges_e": {"Co1": 0.16, "C2": 0.28, "N6": -0.92, "C7": 0.28, "C11": 0.29, "C14": 0.29, "N17": -0.94, "C18": 0.28, "C22": 0.29, "Cl26": -0.57, "Cl27": -0.35}, "work_function_eV": {"clean": 4.79, "with_it": 3.79}, "d_band_centre_of_the_bonded_atoms_when_clean_eV": -1.15, "moment_of_the_cell_μB": 1.69, "largest_move_of_a_slab_atom_Å": 0.21, "wavenumbers_cm-1": "480i 414i 48 58 59 74 77 83 90 98 138 149 169 192 206 214 228 246 247 275 288 305 313 325 340 357 377 438 458 481 507 548 807 820 861 970 976 990 1002 1050 1068 1079 1094 1116 1129 1167 1170 1216 1223 1267 1287 1328 1372 1381 1390 1405 1410 1413 1420 1424 1432 1436 1443 1445 1446 1451 1460 2649 2867 2874 2878 2888 2896 2898 2931 2943 2958 2991 2998 3018 3037 3037 3040 3065", "structure_Å": "Co1 0.00 0.00 1.21; C2 0.85 5.11 2.52; H3 0.95 5.27 3.61; H4 0.79 6.09 2.02; H5 1.74 4.58 2.14; N6 -0.36 4.32 2.23; C7 -1.50 5.06 2.83; H8 -1.34 5.18 3.92; H9 -2.45 4.52 2.67; H10 -1.58 6.04 2.36; C11 -0.18 3.04 2.97; H12 0.07 3.29 4.03; H13 0.70 2.54 2.54; C14 -1.39 2.14 2.92; H15 -1.96 2.32 1.99; H16 -2.07 2.35 3.77; N17 -1.05 0.70 2.95; C18 -2.33 -0.03 3.07; H19 -2.82 0.22 4.03; H20 -2.14 -1.11 3.03; H21 -3.00 0.26 2.25; C22 -0.22 0.41 4.16; H23 -0.72 0.83 5.06; H24 -0.11 -0.67 4.26; H25 0.77 0.86 4.05; Cl26 0.13 -2.12 2.17; Cl27 3.53 1.25 2.61; H28 4.28 0.81 1.65; Co(s) -1.28 0.19 -0.89; Si(s) 0.94 -0.78 -0.70; Si(s) 0.34 1.89 0.10; Co(s) -0.59 -2.36 0.06; Co(s) -0.63 3.99 0.14"}}, "notes": ["Whatever has over nine atoms other than H is in a wider cell than the rest. Each energy is taken against its own cell's clean slab.", "Another path has a saddle in rev-vdW-DF2, at +1.21 eV from this top."], "doubts": ["Some of these results are doubtful; see the notes after them."], "notes_on_the_results": {"doubts": ["Co(tmeda)Cl2* has a moment, but r²SCAN+rVV10 would make the whole slab a magnet. So that method ran without spin, and its energy includes rev-vdW-DF2's change with spin, of -0.00 eV.", "The top has a moment, but r²SCAN+rVV10 would make the whole slab a magnet. So that method ran without spin, and its energy includes rev-vdW-DF2's change with spin, of -0.10 eV."]}, "run_times": ["a search for a fragment's poses with the learned potential PET-MAD (155 atoms): 836 s on 16 vCPUs (AMD EPYC).", "a search for a step's saddles with the learned potential PET-MAD, 2 runs (156 atoms): 3,817 to 9,525 s each on 16 vCPUs (AMD EPYC, Intel Xeon).", "rev-vdW-DF2 search for a saddle and its ends in our DFT code, with the learned potential PET-MAD choosing the steps, 2 runs (156 atoms): 7,290 to 18,764 s each on 16 vCPUs (AMD EPYC, Intel Xeon).", "rev-vdW-DF2 relaxation of a slab in our DFT code (128 atoms): 64 s on 16 vCPUs (AMD EPYC).", "rev-vdW-DF2 single point on a slab in our DFT code, with a search for lower electronic states, 4 runs (128 to 156 atoms): 55 to 3,576 s each on 16 vCPUs (AMD EPYC, Intel Xeon).", "r²SCAN+rVV10 single point on a slab in our DFT code, with a search for lower electronic states, 2 runs (128 to 156 atoms): 196 to 281 s each on 16 vCPUs (AMD EPYC).", "optB88-vdW single point on a slab in our DFT code, with a search for lower electronic states, 2 runs (128 to 156 atoms): 63 to 3,754 s each on 16 vCPUs (AMD EPYC, Intel Xeon).", "RPBE single point on a slab in our DFT code, with a search for lower electronic states, 2 runs (128 to 156 atoms): 44 to 429 s each on 16 vCPUs (AMD EPYC).", "searches for saddles and their ends with a learned potential, and not DFT (156 atoms): 34 s on one shared H100.", "rev-vdW-DF2 relaxation of a held top in our DFT code, with the learned potential PET-MAD choosing the steps, 2 runs (156 atoms): 183 to 952 s each on 16 vCPUs (AMD EPYC, Intel Xeon).", "rev-vdW-DF2 force constants of an adsorbate by finite differences in our DFT code, 5 runs (156 atoms): 1,924 to 3,233 s each on 16 vCPUs (AMD EPYC, Intel Xeon)."]}